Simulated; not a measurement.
{"formula": "Mg30CdZnO32", "space_group": "P4/mmm", "property": "vacancy", "of": {"defect": "Zn vacancy", "charge": 0}, "method": {"name": "r²SCAN supercell, relaxed in a fixed cell", "program": "dft", "known_error": "In 25 pure metals the vacancy's energy was 0.3 eV from the measured one on average and up to 1.1 eV off, and five vacancies other than O's in compounds with a gap were 0.2 to 1.1 eV too low; no alloy or metallic compound was checked, and of magnetic compounds only two oxides, whose O vacancies were 0.3 and 0.9 eV too high."}, "notes": ["It is in a supercell of 128 atoms that repeats every 12.0 Å.", "In the compound the chemical potential of Zn is at most its element's, and wherever it is lower, the vacancy costs less by as much.", "Only the neutral defect was calculated, though in a crystal with a gap a charged one may cost less.", "The remaining notes are on the crystal's structure and ground state.", "The gap in r²SCAN is typically 20 to 30% too narrow, by our tests."], "caution": "Some of these results are doubtful; see the notes after them.", "structure": {"cell": {"a": 8.461, "c": 8.45}, "sites": [["Mg", "1a", 0, 0, 0], ["Mg", "1b", 0, 0, 0.5], ["Mg", "2e", 0, 0.5, 0.5], ["Mg", "2f", 0, 0.5, 0], ["Mg", "4j", 0.2477, 0.2477, 0], ["Mg", "4k", 0.2499, 0.2499, 0.5], ["Mg", "8s", 0.2498, 0, 0.2503], ["Mg", "8t", 0.2473, 0.5, 0.2526], ["Cd", "1c", 0.5, 0.5, 0], ["Zn", "1d", 0.5, 0.5, 0.5], ["O", "2g", 0, 0, 0.2503], ["O", "2h", 0.5, 0.5, 0.2629], ["O", "4i", 0, 0.5, 0.2514], ["O", "4l", 0.2481, 0, 0], ["O", "4m", 0.2491, 0, 0.5], ["O", "4n", 0.2368, 0.5, 0], ["O", "4o", 0.2441, 0.5, 0.5], ["O", "8r", 0.2505, 0.2505, 0.2498]], "relaxed_in": "r²SCAN", "starting_structure": "a calculated one from the Materials Project"}, "values": {"formation_energy_with_its_atom_put_in_its_element_eV": 4.9, "the_same_with_no_atom_moved_eV": 6.31, "element_as": "hcp Zn (space group P6_3/mmc)", "change_of_net_moment_muB": null}, "ground_state": {"method": "r²SCAN", "program": "dft", "energy_above_hull_meV_per_atom": 17, "magnetic_order": "none"}, "notes_on_the_results": {"notes": ["Relaxing moves the nearest atoms: 6 O by 0.10 Å outwards on average.", "It has no moment. A state with 2.0 μB lies 0.20 eV lower in this cell. It was set aside, since it lies higher once each has its estimated correction for band filling. That estimate is rough for such a vacancy, so its moment is unsure. The crystal's gap in r²SCAN is 4.31 eV, and the vacancy leaves 2.0 holes in the valence band or near it. Electrons or holes crowd the band of so small a cell, and an estimate of that, 0.88 eV, has been taken off the energy. Even so, the vacancy's energy can lie 0.5 eV from a lone one's.", "Many real oxides, nitrides and halides trap a hole on one or two anions beside a cation's vacancy, and a functional without exact exchange tends to spread it. So such a vacancy's empty levels may lie much deeper in the gap, and nothing here shows that it is a shallow acceptor.", "A learned potential (PET-OMat) gave DFT its first guess, and found no other low minimum by pushing the atoms around this vacancy. Two further starting structures for DFT had a new bond between two of the vacancy's anions. Those gave no clearly lower form."]}, "run_times": {"this_property": ["The learned potential PET-OMat, relaxations of a supercell with a vacancy (127 atoms, 1 defect position): 50 s on 16 vCPUs (AMD EPYC).", "r²SCAN relaxation in a fixed cell, 7 runs (2×2×2 k-mesh): from 22 s (127 atoms, 5 steps) to 1.7 min (127 atoms, spin-polarised, 5 steps) on 16 vCPUs (Intel Xeon), summing to 7.3 min.", "r²SCAN single point, 9 runs: from 12 s (64 atoms, 32 k-points) to 78 s (127 atoms, 2×2×2 k-mesh, spin-polarised) on 16 vCPUs (Intel Xeon), summing to 6.7 min.", "r²SCAN single point (64 atoms, 16 k-points): 34 s on 4 vCPUs (Intel Xeon).", "Together these used 4.0 vCPU-hours.", "Its runs, timed or not, include those on the perfect crystal, but not any shared ones behind its element's energy."]}}